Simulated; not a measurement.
{"formula": "WN", "space_group": "P-6m2", "property": "phonon-limited electrical resistivity", "method": {"name": "An attempt at harmonic phonons and their coupling to the electrons by linear response in PBEsol, with spin–orbit coupling", "program": "dft", "known_error": "In our tests on 16 heavy metals it gave 0.6 to 1.3 times the measured resistivities, and typically 0.85 times."}, "notes": ["It's in PBEsol since the DFT code's linear response in r²SCAN doesn't take spin–orbit coupling.", "The remaining notes are on the crystal's structure and ground state.", "A real form can lie above another if it is made at high pressure or temperature. DFT can also misrank two forms, as r²SCAN puts rutile above anatase, and hcp Co above bcc."], "structure": {"cell": {"a": 2.852, "c": 2.891}, "sites": [["W", "1a", 0, 0, 0], ["N", "1d", "1/3", "2/3", 0.5]], "relaxed_in": "r²SCAN", "starting_structure": "a calculated one from the Materials Project"}, "values": {"resistivity_300K_microohm_cm": null}, "ground_state": {"method": "r²SCAN", "program": "dft", "energy_above_hull_meV_per_atom": 326, "magnetic_order": "none"}, "notes_on_the_results": {"notes": ["No value is given. In PBEsol it has an imaginary harmonic phonon, of 14.6i meV at q = (0.33, 0.33, 0) in the reciprocal axes of the cell that is given. The crystal may distort, or be held by its atoms' own motion, or the functional may be wrong. In that phonon, N has 100% of the atoms' mean square displacement. That displacement is 100% along c. Of the mean square motion between N and its nearest neighbours (W), 43% is along the bonds and the rest across them. The run stops at the first plainly imaginary phonon, so any that it hadn't reached may be more so.", "The run wasn't on the structure given, but on the one to which it relaxes again in PBEsol without spin–orbit coupling.", "The remaining notes are on the crystal's structure and ground state.", "The crystal lies 326 meV per atom above another structure of this formula, one from OQMD in space group Pm-3m."]}, "run_times": {"this_property": ["PBEsol single point (2 atoms, 8×8×8 k-mesh): 1 s on 4 vCPUs (Intel Xeon).", "PBEsol relaxation, 2 runs (2 atoms, 5 steps): 8 s (5,508 k-points) and 35 s (23×23×23 k-mesh) on 4 vCPUs (AMD EPYC).", "PBEsol+SOC DFPT electron–phonon coupling with its ground state, Boltzmann resistivity and Eliashberg equations, stopped early after an imaginary phonon, 2 runs (2 atoms): 11 min (12×12×12 k-mesh, 6×6×6 q-mesh) and 23 min (15×15×15 k-mesh, 5×5×5 q-mesh) on 60 vCPUs (Intel Xeon).", "Together these used 34 vCPU-hours."]}}